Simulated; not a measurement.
{"film": "amorphous In–Ga oxide (In:Ga = 1:2)", "defect": "one added H", "method": "Plane-wave PAW DFT in VASP 6.6.1, with the potentials In_d, Ga_d_GW, Zn, O and H, at 450 eV, in a periodic amorphous cell of about 72 metal atoms, made self-consistent at the one k-point (¼, ¼, ¼). Each run begins with a rough one in PBEsol, which in a charged cell gives a BRMIX warning, as it starts from neutral atoms. Every run is a single point at a structure that r²SCAN relaxed in our DFT code, in a cell that a learned potential had quenched. A defect's structure is a minimum from a search about one site. It needn't be the lowest there, nor its charge the stable one. The cell has one defect for about 100 O, and a uniform background cancels any charge. Its O are matched to the perfect film's by the least movement, which also names any vacant site, and a distance from the defect is from the nearest of that site and its H. r²SCAN and LAK are meta-GGAs, and HSE06 is a screened hybrid. A quadrupole coupling, as NMR sees it, is C_Q = eQV_zz/h, where V_zz is the largest principal value in size of the electric field gradient at the nucleus, with the atoms at rest and no spin. η is that tensor's asymmetry, from 0 to 1, and near 1 the sign of C_Q means little. Q is 2.85783 for ²H, −25.58 for ¹⁷O, 772 for ¹¹⁵In, 107 for ⁷¹Ga and 122 for ⁶⁷Zn, in mb (Pyykkö, Mol. Phys. 116, 1328, 2018), the last good to 8%. The cores are frozen, so their polarisation is left out. The atoms described are any H, any hydroxyl's O, the nearest metal to any H on metal and, where electrons are trapped, the nearby metal or pair of metals whose spheres gain most s electrons in r²SCAN. Beside an H, those must also match the metals that hold the electrons in our DFT code. If that leaves no O or no metal, the most changed one is added, which is that within 4 Å whose 1s level the defect moves most, up or down. In, Ga and Zn count as bonded to O within 2.65, 2.35 and 2.5 Å, and to H within 2.45, 2.2 and 2.25, and H to O within 1.3.", "film's_making": "The film is modelled by 8 cubic, periodic and stoichiometric cells of 180 atoms, with no surface and no hydrogen of their own. A learned potential cooled each from a melt, at 10 K/ps from 1,900 to 700 K, at no pressure. r²SCAN relaxed the cells to zero pressure, though a cube keeps a shear stress of about 1 GPa, and aged them: it put a vacancy (neutral, and +2) or a proton at each O, or a hydride beside each metal atom, relaxed, undid that and relaxed again, and kept any form that was over 0.04 eV lower with no O–O or metal–metal bond. A wider search can still find lower ones. A sputtered or ALD film isn't made so, and its structure may differ.", "known_errors": "Against PySCF's r²SCAN with all electrons in 11 small molecules, the gradients at In, Ga and Zn were on average 10 to 12% too small with the usual potentials, and 2 to 4% with semicore ones, which free the next s and p shells. With either they were about 4% too small at O, and 3% too large at H. In four cells of amorphous InGaZnO₄, semicore potentials raised In's by 10%, Ga's by 9% and Zn's by 4%. No value here is corrected for that. In five defects' cells with the usual potentials, a cutoff of 600 eV or four k-points moved an element's in r²SCAN by under 1% on average. No larger cell was tried, and no second code has repeated a film.", "lab_check": "Against seven measured couplings of Zn, Ga and O in crystalline oxides and hydroxides, r²SCAN's median miss was 20%, which misses our bar of 15%, LAK's 20% and HSE06's 18%. r²SCAN's were 20 to 26% too small at three Ga, 43% at the one Zn, and up to 17% too large at three O. With semicore potentials, which we tried afterwards, its median miss was 18%. We found none at In or H, or in a film.", "series": "Quadrupole couplings: added H atoms in amorphous In–Ga oxide (In:Ga = 1:2)", "cell": {"name": "cell 5, site 92", "atoms_with_no_defect": "In24 Ga48 O108", "side_Å": 13.04, "film's_density_g/cm³": 5.82}, "charge": "−1", "hydrogen_is": "a hydroxyl", "atoms_within_4_Å_of_the_defect_or_described_below,_by_their_numbers_in_this_cell,_xyz_in_Å": "H 180: 0.00 0.00 0.00; O 136: -0.55 0.80 -0.04; O 169: 1.26 -1.36 -0.59; Ga 24: -0.33 -1.59 -1.68; O 92: -1.45 -1.85 -0.20; In 5: 1.07 2.18 0.56; In 15: -2.54 -0.07 0.15; O 85: 1.45 0.78 2.00; In 11: 2.35 -0.98 1.24; O 152: 0.52 -1.69 2.26; O 91: -0.85 -0.16 -2.75; Ga 26: -0.76 -0.48 2.93; O 153: 1.68 2.53 -1.39; In 21: -0.87 -3.16 1.37; O 89: -0.47 3.23 1.46; Ga 39: 2.66 -1.83 -1.75; O 94: -1.63 2.80 -1.83; Ga 37: -2.09 1.22 -2.84; In 22: -1.89 1.86 2.65; O 123: 1.17 -1.77 -3.12; O 154: -3.23 1.84 0.86; O 131: -3.42 0.22 -1.77; O 121: -2.01 -1.88 2.77", "about_this_form": ["Its H is bonded as at charge +1, and metals nearby trap the two further electrons. Except in Ga-rich films with no In, such forms nearly always lie over their site's form at +1 in HSE06, even with the Fermi level at the conduction edge.", "The film doesn't go back once this defect is undone, so its changes include a lasting rearrangement."], "nuclei": [{"nucleus": "²H of atom 180", "is": "a hydroxyl's H", "neighbours_(and_how_many_O_each_metal_has)": "nearest O at 0.970 and 1.94 Å; its O has In at 2.18 Å (5 O), In at 2.21 Å (5 O)", "C_Q_MHz": {"r²SCAN": 0.274, "LAK": 0.274, "HSE06": 0.276}, "η": {"r²SCAN": 0.11, "LAK": 0.12, "HSE06": 0.11}}, {"nucleus": "¹⁷O of atom 136", "is": "a hydroxyl's O", "neighbours_(and_how_many_O_each_metal_has)": "In at 2.18 Å (5 O), In at 2.21 Å (5 O); H at 0.970 Å", "from_the_defect_Å": 0.97, "in_the_perfect_film": "Ga at 1.95 Å (5 O), In at 2.14 Å (5 O), In at 2.23 Å (6 O)", "moved_from_there_Å": 0.78, "in_the_perfect_film_in_r²SCAN": {"C_Q_MHz": 3.81, "η": 0.62}, "C_Q_MHz": {"r²SCAN": 7.2, "LAK": 7.1, "HSE06": 7.35}, "η": {"r²SCAN": 0.7, "LAK": 0.82, "HSE06": 0.66}}, {"nucleus": "¹¹⁵In of atom 22", "is": "a metal with a share of the trapped electrons", "neighbours": "O at 2.16, 2.23, 2.31, 2.31 and 2.51 Å; nearest metal Ga at 2.61 Å", "from_the_defect_Å": 3.75, "in_the_perfect_film": "O at 2.06, 2.09, 2.15, 2.18, 2.25 and 2.28 Å; nearest metal In at 2.97 Å", "moved_from_there_Å": 0.41, "s_electrons_gained_in_r²SCAN": 0.14, "in_the_perfect_film_in_r²SCAN": {"C_Q_MHz": -186, "η": 0.83}, "C_Q_MHz": {"r²SCAN": -255, "LAK": -270, "HSE06": -276}, "η": {"r²SCAN": 0.85, "LAK": 0.79, "HSE06": 0.81}}, {"nucleus": "⁷¹Ga of atom 26", "is": "a metal with a share of the trapped electrons", "neighbours": "O at 1.88, 1.88 and 1.89 Å; nearest metal In at 2.61 Å", "from_the_defect_Å": 3.06, "in_the_perfect_film": "O at 1.77, 1.79, 1.83 and 1.91 Å; nearest metal In at 3.02 Å", "moved_from_there_Å": 0.46, "s_electrons_gained_in_r²SCAN": 0.05, "in_the_perfect_film_in_r²SCAN": {"C_Q_MHz": 24.5, "η": 0.38}, "C_Q_MHz": {"r²SCAN": 27.9, "LAK": 28.3, "HSE06": 28.5}, "η": {"r²SCAN": 0.35, "LAK": 0.38, "HSE06": 0.36}}], "other_atoms_within_4_Å": {"columns": "the atom (and its neighbours), its distance from the defect in Å, C_Q in MHz in the perfect film in r²SCAN, the same here in r²SCAN, LAK and HSE06, and η here in r²SCAN", "rows": ["O 169 (InGa2) 1.94 4.52 4.48 4.04 4.78 0.80", "Ga 24 (5 O) 2.34 7.8 18.6 18.7 19.1 0.47", "O 92 (In2Ga) 2.36 4.24 4.83 4.53 5.02 0.09", "In 5 (5 O) 2.50 -159 214 212 222 0.62", "In 15 (5 O, was 6 O) 2.54 -133 220 217 230 0.24", "O 85 (In3, was In3Ga) 2.59 1.40 4.68 4.43 4.88 0.53", "In 11 (6 O, was 5 O) 2.84 -134 69 68 73 0.87", "O 152 (In2Ga2, was InGa2) 2.87 4.34 -2.41 -2.32 -2.47 0.49", "O 91 (InGa2, was InGa3) 2.88 -1.84 4.69 4.32 4.94 0.57", "O 153 (In2Ga2) 3.34 2.44 2.03 -1.90 2.16 0.94", "In 21 (6 O, was 5 O) 3.56 275 103 101 107 0.53", "O 89 (In4, was In3) 3.57 3.13 1.99 1.84 2.16 0.68", "Ga 39 (5 O) 3.67 -11.2 10.8 10.9 11.0 0.08", "O 94 (In2Ga, was In3Ga) 3.73 3.45 4.34 4.06 4.54 0.46", "Ga 37 (5 O) 3.73 -13.8 -20.7 -20.9 -21.3 0.63", "O 123 (InGa3, was InGa2) 3.77 4.43 -1.99 -1.93 -2.04 0.19", "O 154 (In4) 3.81 -3.09 -2.82 -2.66 -2.95 0.66", "O 131 (InGa2) 3.85 -5.10 -5.39 -5.11 -5.52 0.88", "O 121 (InGa2, was In2Ga) 3.91 3.69 3.96 3.63 4.21 0.81"]}, "run_times": ["r²SCAN ground state, with core levels and field gradients, in VASP, 2 runs (180 to 181 atoms): 662 to 830 s each on 16 vCPUs (AMD EPYC, Intel Xeon).", "LAK ground state, with core levels and field gradients, in VASP (181 atoms): 609 s on 16 vCPUs (Intel Xeon).", "HSE06 ground state, with core levels and field gradients, in VASP (181 atoms): 3,895 s on 16 vCPUs (Intel Xeon)."]}